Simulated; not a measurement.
{"material": "amorphous Si₇₃Al₂₇ oxynitride with 21% N", "nominal_atomic_percent": {"Al": 10.05, "N": 13.19, "O": 49.61, "Si": 27.16}, "how_its_cells_were_made": "The learned potential PET-MAD-S 1.6 cooled 6 melts of about 100 atoms (starting temperature 3700 to 4500 K) at 82 to 98 K/ps, with its pressure corrected to DFT's, to 45% of their starting temperature, and then to 300 K in a few ps. VASP, in r²SCAN+rVV10 without spin, then relaxed each glass's atoms and volume at 0 K. Springs kept the hot anions from pairing. So fast a quench leaves more disorder than a real glass has, and the composition may really crystallise or unmix.", "cells": 6, "density": {"method": "The volume that VASP's r²SCAN+rVV10 gave after the learned potential's quench.", "known_error": "It was 4% from the measured density (root mean square) in 45 oxide glasses and dense films.", "g_per_cm3": 2.62}, "thermal_conductivity": {"method": "Calculated by the harmonic theory of Allen and Feldman, in r²SCAN+rVV10 without spin, by our plane-wave PAW DFT code. That relaxed each cell's atoms again at its volume, to 0.003 eV/Å, and found its force constants by perturbation theory, at 500 eV and Γ. They were interpolated to 4×4×4 wavevectors, with the long-ranged forces of the Born charges. A mode's diffusivity sums its couplings to the others by the heat flux, and we gave that sum's delta function a Gaussian's standard deviation of 1.5 to 1.7 meV, which is four spacings of the lower half of the modes. The modes have Bose–Einstein statistics, and the structure is frozen at every temperature. Anharmonicity, the long free paths of sound waves, any electrons' heat and a film's interfaces are left out.", "known_error": "It usually reads low, and it failed its check on films. For about 55 bulk oxide glasses at room temperature, it gave a median 0.8 of the measured value, and 0.65 to 1.1 for eight in ten. About a quarter of those were measured as diffusivities, which we multiplied by our own heat capacities. For 19 oxide and nitride films the median was 0.8 too, but that range was 0.5 to 1.6, and it predicted the changes between one laboratory's films no better than assuming none. In–Zn and In–Ga–Zn oxides read 0.45 to 0.75, and no oxide of Hf or Zr could be checked. Other temperatures are nearly unchecked, and the cold values can be much lower still, as Si₃N₄'s was at 100 K.", "numerical_tests": "In tests on three to fourteen oxide cells each, other k-points, a higher cutoff or HSE06 moved the value at 300 K by under 2%. Twice the atoms moved Al₂O₃'s by 2%, and SiO₂'s by −1 ± 8%. VASP's force constants, with our own sum, agreed within 3% in two cells.", "cautions": ["Some of these results are doubtful; see the notes after them."], "at_300_k_w_per_m_k": 1.05, "its_standard_error_over_the_cells": 0.03, "by_cell_at_300_k_w_per_m_k": {"1": 1.06, "2": 1.14, "3": 1.13, "4": 0.969, "5": 1.03, "6": 0.951}, "thermal_diffusivity_at_300_k_mm2_per_s": 0.542, "by_temperature_w_per_m_k": {"100 K": 0.455, "150 K": 0.675, "200 K": 0.837, "250 K": 0.956, "300 K": 1.05, "400 K": 1.17, "500 K": 1.24, "600 K": 1.29}, "notes_on_the_results": {"cautions": ["In cell 3, some interpolated modes away from Γ are imaginary, and are left out."]}}, "minimum_thermal_conductivity": {"method": "Cahill and Pohl's formula, for comparison, with the speeds of sound from Voigt's averages of VASP's r²SCAN+rVV10 elastic constants. For those a learned potential proposed how the ions follow a strain.", "known_error": "For about 75 oxides and nitrides, the value at 300 K was a median 1.0 times the measured one, and 0.7 to 1.6 for eight in ten. Such cells' Young's moduli average about a fifth under the measured ones, so the speeds are probably a tenth low.", "longitudinal_and_transverse_speeds_km_per_s": [7.26, 4.15], "at_300_k_w_per_m_k": 1.3, "at_high_temperature_w_per_m_k": 1.6}, "thermodynamics": {"method": "Our harmonic sums over the same r²SCAN+rVV10 modes of our DFT code, at constant volume.", "known_error": "They weren't checked against measurements. They leave out anharmonicity, expansion, the glass transition and the configurational entropy.", "heat_capacity_j_per_g_k": {"100 K": 0.233, "150 K": 0.389, "200 K": 0.525, "250 K": 0.64, "300 K": 0.737, "400 K": 0.881, "500 K": 0.977, "600 K": 1.04}, "vibrational_entropy_at_300_k_j_per_k_and_mole_of_atoms": 12.9, "zero_point_energy_mev_per_atom": 103.0}, "vibrations": {"method": "Our sums over the same harmonic r²SCAN+rVV10 modes and Allen–Feldman diffusivities of our DFT code, with the cells pooled. A participation ratio is 1 where all atoms share a mode's energy equally.", "known_error": "They weren't checked against measurements. In four cells of various glasses, VASP's wavenumbers agreed within about 5 cm⁻¹ (root mean square). So small a cell describes the lowest band poorly, and overstates a localised mode's participation ratio.", "columns": ["per cent of the modes", "their mean diffusivity in mm²/s", "per cent of the conductivity at 300 K", "their mean participation ratio at Γ", "per cent of the infrared intensity at Γ, by the Born charges of every cell"], "by_wavenumber_per_cm": {"0 to 100": [3.6, 1.072, 11.7, 0.38, 0.1], "100 to 200": [10.9, 0.776, 25.1, 0.48, 0.7], "200 to 300": [12.6, 0.642, 22.3, 0.47, 1.9], "300 to 400": [13.6, 0.509, 17.1, 0.48, 4.6], "400 to 500": [11.2, 0.403, 9.7, 0.47, 8.4], "500 to 600": [7.5, 0.367, 5.0, 0.4, 5.7], "600 to 700": [7.0, 0.351, 3.6, 0.34, 6.9], "700 to 800": [8.1, 0.251, 2.4, 0.29, 10.5], "800 to 900": [6.6, 0.18, 1.1, 0.2, 14.4], "900 to 1000": [5.1, 0.148, 0.5, 0.12, 14.4], "1000 to 1100": [7.4, 0.221, 0.8, 0.17, 20.1], "1100 to 1200": [5.0, 0.259, 0.5, 0.15, 9.3], "1200 to 1300": [1.4, 0.173, 0.1, 0.05, 2.6], "1300 to 1400": [0.1, 0.024, 0.0, 0.02, 0.3]}}, "dielectric_response": {"method": "Perturbation theory in r²SCAN+rVV10 by our DFT code, on a shifted 2×2×2 mesh, with the ions' part from the harmonic modes at Γ. One soft mode can dominate that part in a cell, so these are medians over every cell.", "known_error": "These weren't themselves checked against measurements. In 356 oxide cells both constants were a median 2% above those of a method in VASP, whose static constant erred by about 25% against measured oxides. That one was 1.6 to 1.8 times too high for five of nine films with much La or Zr, and only 0.4 to 0.6 of the four highest measured constants, those of Nb₂O₅, SrTa₂O₆, LaLuO₃ and a bismuth borate.", "electronic_dielectric_constant": 2.69, "static_dielectric_constant": 5.8, "mean_born_charges_e": {"Al": 2.7, "N": -2.07, "O": -1.75, "Si": 3.2}}, "run_times": ["r²SCAN+rVV10 relaxation, perturbation theory with a field and Allen–Feldman sums in our DFT code, 6 runs (97 to 102 atoms): 328 to 682 s each on 16 vCPUs (AMD EPYC)."]}